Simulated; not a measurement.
{"formula": "Mg3Pd2Zn9", "space_group": "Immm", "property": "Bader charges", "method": {"name": "r²SCAN, with Bader's analysis of the density", "program": "our DFT code", "known_error": "In our tests on over 100 crystals, our DFT code's and VASP's mean charges of an element differed by 0.01 e in the median, and by about 0.3 e at most, in perchlorates, where our DFT code's match a calculation with all the electrons."}, "notes": ["Sites are numbered by element in the order of the structure's list, and are given only where an element's atoms differ by 0.05 e or more.", "A Bader charge is not an oxidation state: in a salt it's usually smaller, and in an alloy it also counts how the atoms share the space.", "Our own script averages the atoms' charges, and gives any maximum of the density on a bond between two like atoms of a non-metal or metalloid to those atoms.", "Electrons between the atoms, as in an electride, count as an atom's unless the density has a maximum there."], "caution": "The crystal's structure or ground state is in some doubt; see the notes after the results.", "structure": {"cell": {"a": 4.265, "b": 8.562, "c": 12.384}, "sites": [["Mg", "2a", 0, 0, 0], ["Mg", "4i", 0, 0, 0.3066], ["Pd", "4h", 0, 0.1819, 0.5], ["Zn", "2d", 0.5, 0, 0.5], ["Zn", "8l", 0, 0.2697, 0.1235], ["Zn", "8l", 0, 0.3553, 0.3239]], "relaxed_in": "r²SCAN", "starting_structure": "a calculated one from the Alexandria database"}, "values": {"mean_charges_e": {"Mg": 1.58, "Pd": -0.96, "Zn": -0.32}, "charges_of_unlike_sites_e": {"Mg1": 1.54, "Mg2": 1.6, "Zn1": 0.09, "Zn2": -0.34, "Zn3": -0.39}, "mean_basin_volumes_Å3": {"Mg": 6.8, "Pd": 21.5, "Zn": 18.1}}, "ground_state": {"method": "r²SCAN", "program": "our DFT code", "energy_above_hull_meV_per_atom": 116, "magnetic_order": "none"}, "notes_on_the_results": {"notes": ["The remaining notes are on the crystal's structure and ground state.", "Started from a learned potential's guess instead, DFT relaxes the crystal into another form, with space group Immm and 15.78 Å³ per atom, which is 31 meV per atom lower, and which the energy above the hull doesn't count."]}, "run_times": {"this_property": ["Our DFT code, r²SCAN single point with Bader charges (14 atoms, 400 k-points): 23 s on 16 vCPUs (Intel Xeon)."]}}